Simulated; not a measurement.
{"formula": "ZrGeO4", "space_group": "I4_1/a", "property": "core-level shift in X-ray photoemission", "of": {"line": "Zr 3d", "reference": "zirconium, in space group 194"}, "method": {"name": "r²SCAN without spin–orbit coupling, with a core electron taken out of one atom in a supercell of 96 atoms, and the valence electrons relaxed (ΔSCF). Our own script subtracts the reference crystal's result", "program": "VASP 6.6.1, with our DFT code and pydefect 0.10.1 for a charged supercell's images", "known_error": "In our tests on 16 lines of oxides with a gap, 11 shifts were 0.4 to 1.5 eV above the measured ones, by 1.1 on average, and the others, which were Ti's and those of the narrow-gap Bi₂O₂Se, were up to 0.8 below them."}, "notes": ["The hole leaves the supercell charged. The screening part includes a correction of +0.45 eV for its periodic images, with the electrons' permittivity of 4.4 to 4.6 that our DFT code gives in r²SCAN.", "Counted from the valence band's top, as the known error's measurements of such crystals are too, a shift tells as much of that top as of the atom's charge. Counted from the Fermi level, as most spectra are, the line would lie higher by up to that top's real distance from the conduction band. The top is r²SCAN's, whose error differs between kinds of state, so a small shift between two crystals with unlike tops may be the functional's.", "A positive shift is a higher binding energy than the reference's. The initial-state part is from the level's depth in the ground state, and the screening part is positive where the hole is screened less well than in the reference. Satellites, vibrations and surfaces are left out.", "The level's depth is from the crystal's own cell, and the screening part from two runs of the supercell with the same settings, with the hole and without. There the hole's atom is a species of its own, and the others may have softer PAW files.", "The reference was calculated at its measured structure.", "The remaining notes are on the crystal's structure and ground state.", "The gap in r²SCAN is typically 20 to 30% too narrow, by our tests."], "values": {"binding_energy_from_the_valence_band_top_eV": 179.97, "binding_energy_shift_eV": 1.17, "initial_state_part_eV": -0.94, "screening_part_eV": 2.11, "counted_from": "the valence band's top", "reference_counted_from": "the Fermi level"}, "structure": {"origin_choice": 2, "cell": {"a": 4.872, "c": 10.595}, "sites": [["Zr", "4a", 0, 0.25, 0.125], ["Ge", "4b", 0, 0.25, 0.625], ["O", "16f", 0.172, 0.0166, 0.2935]], "relaxed_in": "r²SCAN", "starting_structure": "a measured one from the Crystallography Open Database"}, "ground_state": {"method": "r²SCAN", "program": "our DFT code", "energy_above_hull_meV_per_atom": 0, "magnetic_order": "none"}, "run_times": {"this_property": ["Our DFT code, r²SCAN DFPT permittivity and Born charges with their ground state (12 atoms, 75 k-points, 75-point k-mesh for the density and further k-points of its own for the field's response): 5 s on 16 vCPUs (AMD EPYC).", "pydefect, image-charge correction: 2 s on 4 vCPUs (AMD EPYC).", "Its runs, timed or not, include those on its reference."]}}